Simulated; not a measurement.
{"material": "amorphous SiO₂/largely crystalline HfO₂ with an oxide layer of 50% Al and 50% W", "family": "dipole layers between amorphous silica and largely crystalline hafnia", "design": {"dopant": "Al", "codopant": "W", "share": 50}, "added_cations_1e14_per_cm2": {"Al": 3.63, "W": 3.63}, "method": "Learned potentials made this structure. NEP89 quenched the two films, and PET-MAD relaxed them, and then, with every mass set to 25 u, melted the middle of the stack at 5000 K, held it at 3200 K for 4.5 ps, cooled it to 1400 K in 9 ps and then to 100 K, and relaxed it. r²SCAN at 500 eV (PAW, Γ point, dipole correction) then relaxed it for up to 12 steps, towards 0.12 eV/Å. Atoms tagged 0 stayed where the potentials put them, and those tagged 2 moved as one body. The undoped stacks' and crystalline oxides' values were calculated beforehand in the DFT code, with the same PAW files. A threshold shift is the vacuum step of a blank, which is the same stack with a layer of HfO₂, less this stack's.", "check_against_measurements": "This method missed its check: for six elements, differences between mean shifts were 0.32 V off, where 0.25 was allowed and predicting no change gives 0.44. That supports a large change's direction, and not its size. The other quantities are unchecked. Measured with Al alone, in other stacks: +40 mV for each 10¹⁴/cm² (Suarez-Segovia et al., IEEE Electron Device Letters), and +0.12 V for 0.56 nm of its oxide (Zheng et al., IEEE Transactions on Electron Devices, 2022). No measured shift was compared for W.", "limits": "There is no silicon channel, gate metal or fixed charge, and the layer was put at the interface by hand. The potentials have no explicit long-range electrostatics. PET-MAD's energies favour large dipoles more than r²SCAN's do, so it probably exaggerates differences between layers. The slab's free faces can set its gap. The melt's height is fixed by an assumed volume for each oxide, which the added thickness mostly repeats.", "note": "This is one small glass. Its step scatters from glass to glass by 0.6 to 1.2 V, depending on the layer, so only the mean of many is a prediction. A state's shares are as the DFT code divides it among the atoms, and another division would give other shares.", "zero_of_the_shifts": "The blank only adds HfO₂ to HfO₂, which should shift nothing, yet its vacuum step lies 0.26 ± 0.05 V from that of the stack with no layer, for an unknown cause. So the zero of these shifts is unsure by about that much, and those from the blank were mostly more negative than the measured ones.", "threshold_shift_of_all_cells_V": {"mean": 0.095, "standard_error": 0.073, "cells": 124, "mean_from_the_stack_with_no_layer": 0.362}, "r2SCAN": {"vacuum_step_hafnia_less_silica_eV": -0.867, "slab_gap_eV": 2.903, "highest_filled_state_shares": {"Si": 0.0, "O": 0.95, "Hf": 0.05, "Al": 0.0, "W": 0.0}, "lowest_empty_state_shares": {"Si": 0.01, "O": 0.38, "Hf": 0.05, "Al": 0.01, "W": 0.55}, "threshold_shift_V": -1.155, "largest_force_left_eV_per_angstrom": 0.103, "dopants": {"Al": {"effective_coordination_number": 4.35, "oxygen_bond_angstrom": 1.82, "share_of_its_oxygens_on_Si": 0.24, "share_of_its_oxygens_on_Hf": 0.71}, "W": {"effective_coordination_number": 4.54, "oxygen_bond_angstrom": 1.832, "share_of_its_oxygens_on_Si": 0.2, "share_of_its_oxygens_on_Hf": 0.65}}, "Si_O_Si_bridges": 43, "oxygens_on_one_Si": 10, "O_O_bonds": 0}, "structure_from_the_learned_potentials": {"cell_angstrom": [10.5, 10.5, 30.0], "elements": "Si O Si O Si O Si Si O O O Si O Si O O O Si O O O O Si O Si O O O O Si O O O O O O Si Si Si Si Si O O O O O Si O O O O O O O O O Si O O O Si Si O O O Si O Si O O Si Si O O Hf Hf O O Hf O Hf O O O O Hf Hf O Hf O Hf O O Hf O O O O O Hf O Hf O O O O Hf O O O O Hf O O Hf O O Hf Hf O O Hf O Hf Hf O Hf O O O Hf O O O Hf O O O O O O Hf Hf O O Al W O O Al O O W O O O O Al O Al O W O W O O O O O O", "tags": "01010000111111011111110110011001001011101000011110000010000101001101001012122112212112211222111221112121111122121111221112221212122122122212122211111111111111111111111111", "positions_angstrom": [[3.743, 9.258, 7.477], [5.917, 3.492, 10.912], [0.996, 9.025, 6.635], [4.447, 1.403, 11.087], [5.669, 6.847, 7.643], [3.729, 0.395, 7.69], [1.188, 6.043, 6.316], [9.689, 3.949, 6.085], [9.879, 7.718, 14.946], [1.825, 8.18, 12.728], [8.902, 3.565, 15.231], [8.689, 1.4, 9.544], [1.201, 7.423, 10.279], [1.735, 4.181, 10.958], [6.398, 7.084, 9.068], [7.734, 6.922, 13.736], [4.47, 6.606, 18.836], [7.491, 3.802, 11.19], [0.491, 4.5, 9.989], [8.805, 0.194, 10.639], [7.556, 5.41, 10.936], [1.368, 3.167, 12.135], [3.985, 4.706, 6.437], [7.932, 3.486, 12.706], [5.05, 0.275, 12.089], [5.349, 4.508, 5.512], [6.988, 3.467, 7.345], [8.51, 2.87, 10.272], [3.849, 9.698, 12.241], [10.188, 5.199, 8.75], [9.614, 4.097, 7.712], [7.578, 1.503, 14.414], [8.946, 6.193, 9.035], [3.477, 3.138, 6.676], [1.881, 5.585, 11.956], [4.702, 2.614, 8.758], [5.025, 4.704, 15.068], [9.124, 7.645, 13.479], [4.566, 2.837, 10.334], [4.295, 1.884, 7.373], [7.71, 3.155, 14.28], [2.595, 9.152, 6.328], [4.532, 5.652, 7.688], [8.241, 4.316, 5.379], [0.747, 9.041, 8.246], [3.222, 3.798, 10.434], [1.088, 7.044, 11.848], [8.021, 8.107, 10.67], [10.09, 6.867, 12.397], [8.18, 1.117, 6.341], [0.695, 7.567, 5.969], [9.844, 1.242, 8.35], [0.072, 10.287, 6.147], [0.232, 5.026, 5.498], [1.708, 9.894, 10.732], [2.716, 5.594, 5.912], [6.854, 4.629, 6.194], [5.634, 1.477, 6.561], [7.288, 1.22, 8.752], [4.458, 10.368, 18.925], [9.772, 1.103, 6.699], [8.0, 9.525, 11.458], [5.046, 8.304, 7.14], [3.22, 8.6, 8.87], [8.807, 9.164, 12.844], [7.707, 6.692, 9.954], [6.85, 6.189, 6.704], [1.719, 8.774, 9.523], [0.929, 5.877, 7.927], [10.278, 2.436, 5.901], [2.234, 9.699, 12.284], [7.044, 1.832, 7.256], [6.662, 3.969, 19.758], [3.1, 3.072, 22.608], [0.22, 1.436, 18.848], [1.851, 6.564, 24.194], [5.954, 4.819, 24.618], [2.272, 6.834, 16.016], [8.33, 10.065, 20.373], [0.704, 4.815, 24.621], [1.852, 3.067, 24.194], [9.497, 3.147, 18.978], [8.349, 3.066, 22.609], [3.877, 1.354, 21.02], [9.538, 1.231, 20.802], [9.763, 8.314, 23.09], [7.101, 3.067, 24.195], [1.54, 2.828, 19.302], [0.389, 4.79, 19.256], [0.707, 8.315, 24.615], [4.514, 8.319, 23.09], [5.628, 10.068, 22.805], [1.785, 4.895, 20.722], [1.897, 4.245, 13.74], [10.048, 6.599, 19.465], [0.706, 1.317, 24.617], [8.348, 6.57, 22.608], [0.23, 1.894, 16.837], [6.29, 3.763, 14.707], [0.542, 8.394, 19.23], [3.147, 4.82, 24.566], [6.37, 7.316, 18.353], [0.377, 6.563, 22.805], [0.564, 5.204, 14.77], [4.339, 8.295, 20.995], [9.573, 9.947, 18.584], [3.226, 9.958, 20.426], [9.334, 4.79, 20.957], [0.379, 3.067, 22.804], [3.098, 10.066, 22.607], [9.446, 8.41, 20.929], [9.764, 4.815, 23.091], [6.68, 5.441, 17.619], [7.259, 6.821, 19.969], [6.114, 0.471, 18.219], [2.432, 8.796, 18.089], [8.398, 1.32, 24.566], [1.85, 10.065, 24.192], [9.074, 9.003, 16.585], [7.132, 1.209, 19.9], [1.378, 10.496, 19.664], [9.764, 1.317, 23.091], [5.956, 1.317, 24.62], [7.1, 6.568, 24.193], [3.136, 3.229, 20.526], [3.148, 8.317, 24.565], [3.177, 6.52, 20.516], [3.148, 1.319, 24.56], [7.526, 7.714, 16.545], [8.395, 4.818, 24.563], [4.514, 4.818, 23.091], [2.062, 6.317, 18.669], [8.399, 8.318, 24.566], [8.348, 10.068, 22.609], [8.188, 3.005, 20.474], [5.628, 3.067, 22.806], [3.099, 6.567, 22.608], [5.957, 8.32, 24.617], [4.305, 4.838, 21.035], [0.375, 10.066, 22.805], [1.87, 8.149, 20.657], [4.516, 1.317, 23.089], [7.102, 10.067, 24.196], [5.627, 6.569, 22.803], [3.781, 4.297, 14.11], [8.762, 6.574, 20.735], [1.038, 0.815, 15.152], [4.81, 8.048, 16.904], [0.042, 7.83, 17.275], [10.435, 3.603, 16.008], [4.597, 4.327, 16.598], [5.079, 0.727, 16.287], [6.279, 0.331, 15.065], [7.469, 10.432, 16.559], [7.025, 9.28, 18.975], [2.28, 0.17, 16.091], [10.061, 10.322, 15.364], [6.619, 7.381, 14.994], [5.231, 0.89, 13.576], [0.457, 6.482, 16.051], [6.462, 10.08, 11.648], [3.227, 7.364, 17.452], [4.297, 3.258, 18.882], [5.792, 3.902, 18.076], [6.633, 2.463, 17.502], [5.342, 6.255, 14.926], [1.18, 2.689, 14.826], [0.21, 4.944, 17.171], [6.247, 9.109, 14.576], [1.586, 0.226, 13.402]]}, "structure_after_r2SCAN": {"cell_angstrom": [10.5, 10.5, 30.0], "elements": "Si O Si O Si O Si Si O O O Si O Si O O O Si O O O O Si O Si O O O O Si O O O O O O Si Si Si Si Si O O O O O Si O O O O O O O O O Si O O O Si Si O O O Si O Si O O Si Si O O Hf Hf O O Hf O Hf O O O O Hf Hf O Hf O Hf O O Hf O O O O O Hf O Hf O O O O Hf O O O O Hf O O Hf O O Hf Hf O O Hf O Hf Hf O Hf O O O Hf O O O Hf O O O O O O Hf Hf O O Al W O O Al O O W O O O O Al O Al O W O W O O O O O O", "tags": "01010000111111011111110110011001001011101000011110000010000101001101001012122112212112211222111221112121111122121111221112221212122122122212122211111111111111111111111111", "positions_angstrom": [[3.743, 9.258, 7.477], [5.935, 3.455, 10.91], [0.996, 9.025, 6.635], [4.43, 1.383, 11.06], [5.669, 6.847, 7.643], [3.729, 0.395, 7.69], [1.188, 6.043, 6.316], [9.689, 3.949, 6.085], [9.883, 7.664, 14.876], [1.816, 8.158, 12.711], [8.951, 3.482, 15.167], [8.689, 1.403, 9.54], [1.215, 7.404, 10.255], [1.745, 4.17, 10.94], [6.398, 7.084, 9.068], [7.727, 6.895, 13.656], [4.487, 6.486, 18.697], [7.503, 3.798, 11.169], [0.502, 4.485, 9.97], [8.808, 0.204, 10.636], [7.538, 5.406, 10.92], [1.373, 3.138, 12.097], [3.985, 4.706, 6.437], [7.983, 3.466, 12.662], [5.039, 0.251, 12.053], [5.349, 4.508, 5.512], [6.988, 3.467, 7.345], [8.52, 2.884, 10.232], [3.855, 9.655, 12.191], [10.188, 5.199, 8.75], [9.614, 4.097, 7.712], [7.596, 1.446, 14.32], [8.946, 6.193, 9.035], [3.477, 3.138, 6.676], [1.885, 5.568, 11.931], [4.702, 2.614, 8.758], [5.058, 4.649, 14.996], [9.121, 7.614, 13.418], [4.572, 2.826, 10.335], [4.295, 1.884, 7.373], [7.748, 3.094, 14.222], [2.595, 9.152, 6.328], [4.532, 5.652, 7.688], [8.241, 4.316, 5.379], [0.747, 9.041, 8.246], [3.244, 3.802, 10.44], [1.094, 7.022, 11.822], [8.03, 8.113, 10.644], [10.08, 6.846, 12.326], [8.18, 1.117, 6.341], [0.695, 7.567, 5.969], [9.844, 1.242, 8.35], [0.072, 10.287, 6.147], [0.232, 5.026, 5.498], [1.696, 9.881, 10.725], [2.716, 5.594, 5.912], [6.854, 4.629, 6.194], [5.634, 1.477, 6.561], [7.288, 1.22, 8.752], [4.488, 10.287, 18.843], [9.772, 1.103, 6.699], [7.999, 9.526, 11.44], [5.046, 8.304, 7.14], [3.22, 8.6, 8.87], [8.807, 9.148, 12.819], [7.707, 6.693, 9.952], [6.85, 6.189, 6.704], [1.719, 8.767, 9.52], [0.929, 5.877, 7.927], [10.278, 2.436, 5.901], [2.243, 9.672, 12.267], [7.044, 1.832, 7.256], [6.697, 3.91, 19.664], [3.107, 2.974, 22.502], [0.235, 1.343, 18.79], [1.858, 6.466, 24.088], [5.962, 4.721, 24.512], [2.278, 6.813, 15.924], [8.333, 9.97, 20.272], [0.712, 4.717, 24.515], [1.859, 2.969, 24.088], [9.518, 3.06, 18.893], [8.356, 2.968, 22.502], [3.887, 1.253, 20.916], [9.551, 1.135, 20.697], [9.77, 8.216, 22.984], [7.108, 2.969, 24.089], [1.571, 2.724, 19.196], [0.403, 4.692, 19.174], [0.714, 8.217, 24.509], [4.521, 8.221, 22.984], [5.636, 9.97, 22.699], [1.813, 4.797, 20.602], [1.93, 4.19, 13.704], [10.068, 6.498, 19.393], [0.714, 1.219, 24.511], [8.356, 6.472, 22.502], [0.242, 1.821, 16.766], [6.334, 3.721, 14.645], [0.57, 8.287, 19.156], [3.155, 4.722, 24.46], [6.379, 7.241, 18.259], [0.384, 6.465, 22.699], [0.582, 5.16, 14.69], [4.366, 8.193, 20.868], [9.59, 9.863, 18.481], [3.233, 9.858, 20.324], [9.345, 4.698, 20.861], [0.386, 2.969, 22.698], [3.105, 9.968, 22.501], [9.451, 8.32, 20.828], [9.771, 4.717, 22.985], [6.727, 5.375, 17.512], [7.284, 6.758, 19.862], [6.119, 0.414, 18.135], [2.464, 8.745, 18.044], [8.406, 1.222, 24.46], [1.857, 9.967, 24.086], [9.089, 8.945, 16.532], [7.151, 1.131, 19.804], [1.38, 10.404, 19.604], [9.771, 1.219, 22.984], [5.963, 1.219, 24.514], [7.107, 6.47, 24.087], [3.172, 3.12, 20.409], [3.156, 8.219, 24.459], [3.203, 6.424, 20.415], [3.155, 1.221, 24.454], [7.529, 7.668, 16.46], [8.402, 4.72, 24.457], [4.521, 4.72, 22.985], [2.069, 6.294, 18.581], [8.406, 8.22, 24.46], [8.355, 9.97, 22.503], [8.199, 2.917, 20.377], [5.635, 2.969, 22.7], [3.106, 6.469, 22.502], [5.964, 8.222, 24.511], [4.322, 4.741, 20.921], [0.382, 9.968, 22.698], [1.881, 8.048, 20.589], [4.523, 1.219, 22.983], [7.109, 9.969, 24.089], [5.635, 6.471, 22.697], [3.825, 4.261, 14.016], [8.774, 6.483, 20.641], [1.078, 0.764, 15.145], [4.817, 8.043, 16.846], [0.04, 7.738, 17.205], [10.481, 3.538, 15.938], [4.618, 4.244, 16.516], [5.096, 0.7, 16.218], [6.29, 0.288, 14.995], [7.487, 10.378, 16.461], [7.039, 9.215, 18.861], [2.312, 0.102, 16.081], [10.121, 10.244, 15.323], [6.619, 7.352, 14.919], [5.216, 0.879, 13.531], [0.469, 6.428, 15.975], [6.459, 10.073, 11.608], [3.245, 7.319, 17.361], [4.361, 3.122, 18.782], [5.835, 3.839, 17.979], [6.701, 2.416, 17.398], [5.36, 6.205, 14.886], [1.264, 2.645, 14.811], [0.257, 4.874, 17.091], [6.228, 9.066, 14.493], [1.631, 0.209, 13.384]]}, "run_times": ["melt and quench of 2 cells with the learned potential PET-MAD, 64 runs (170 atoms): 2,884 to 5,459 s each on 4 vCPUs (AMD EPYC).", "r²SCAN relaxation, 127 runs (170 atoms): 126 to 1,342 s each on 16 vCPUs (AMD EPYC, Intel Xeon).", "HSE06 single point, 4 runs (170 atoms): 478 to 1,537 s each on 16 vCPUs (AMD EPYC, Intel Xeon)."]}